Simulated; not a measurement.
{"formula": "CaAu2Bi2", "space_group": "P2_1/m", "property": "orbital make-up of the electronic states", "method": {"name": "r²SCAN+rVV10, with Löwdin's projections of the states", "program": "our DFT code", "known_error": "In our tests on 61 crystals, our DFT code and VASP agreed within 0.05 eV on a centre and 1 point on a share nine times in ten, but another choice of orbitals often changes a share by 10 to 60% of itself, and typically moves a centre by 0.1 eV, or by 0.3 for an early metal's d and 0.7 for a metal's p."}, "notes": ["Our DFT code projects the states on free atoms' orbitals, made orthogonal by Löwdin's method, and our own script averages over energy, so counts and shares are approximate.", "A shell's centre is the mean energy of the middle 80% of its filled states, over all its element's atoms, and its marks are the means around their 10% and 90% points. Its count includes its share of the bonds, so a formally empty shell has one too.", "Energies are from the Fermi level, and states are counted down to −12 eV, or −17 for Bi 6s and Bi 6p. A shell may have gaps between its marks, so its centre is a mean and needn't be a level. Weight in a distant band can pull a mark far out, and the centre too.", "Densities of states are of both spins, and are converged to about 5%, except beside narrow peaks and in dips. Those at the Fermi level are averaged over about 0.1 eV, so beside a steep edge they take in its tail.", "The rest of the states lies in shells that aren't named, such as most elements' outer s, or in no orbital, as between the atoms. Most metals' empty p shells aren't projected on, so their neighbours' counts and shares take in part of that weight.", "The empty d shell of Ca is projected on for the shares, and not for the counts.", "The d shell of Ca is wide enough to take in part of the neighbours' states, so its weight at the Fermi level can be too high.", "These states are calculated without spin–orbit coupling, which would split Au 5d and Bi 6p."], "caution": "The crystal's structure or ground state is in some doubt; see the notes after the results.", "structure": {"cell": {"a": 4.945, "b": 4.69, "c": 11.527, "beta": 91.22}, "sites": [["Ca", "2e", 0.2142, 0.25, 0.2813], ["Au", "2e", 0.0438, 0.25, 0.8398], ["Au", "2e", 0.8441, 0.25, 0.4785], ["Bi", "2e", 0.3389, 0.25, 0.6385], ["Bi", "2e", 0.7091, 0.25, 1.0276]], "relaxed_in": "r²SCAN+rVV10", "starting_structure": "a calculated one from the Alexandria database"}, "values": {"filled_shells": {"Au 5d": {"electrons_per_atom": 9.7, "centre_eV": -4.94, "lower_mark_eV": -5.9, "upper_mark_eV": -3.8}, "Bi 6s": {"electrons_per_atom": 1.9, "centre_eV": -11.31, "lower_mark_eV": -12.4, "upper_mark_eV": -5.8}, "Bi 6p": {"electrons_per_atom": 3.7, "centre_eV": -3.11, "lower_mark_eV": -6.1, "upper_mark_eV": -0.8}}, "states_at_the_fermi_level_per_eV_per_atom": 0.2, "mean_states_per_eV_per_atom_in_ranges_from_the_fermi_level": {"−1.5 to 0 eV": 0.36, "−0.3 to 0 eV": 0.17, "0 to 0.3 eV": 0.23, "0 to 1.5 eV": 0.47}, "shares_at_the_fermi_level_percent": {"Bi 6p": 59, "Ca 3d": 12, "Au 5d": 9, "Bi 6s": 5, "the rest": 15}, "states_at_the_fermi_level_per_eV_per_atom_of_its_element": {"Ca 3d": 0.11, "Au 5d": 0.046, "Bi 6s": 0.025, "Bi 6p": 0.29}}, "ground_state": {"method": "r²SCAN+rVV10", "program": "our DFT code", "energy_above_hull_meV_per_atom": 92, "magnetic_order": "none"}, "notes_on_the_results": {"notes": ["Within 1.5 eV of the Fermi level the density of states, per eV and atom and averaged over about 0.1 eV, is highest (0.73) at +1.25 eV. Within 1.5 eV of the Fermi level it is lowest (0.16) at −0.15 eV.", "The remaining notes are on the crystal's structure and ground state.", "The crystal's relaxation moved far from the starting structure."]}, "run_times": {"this_property": ["Our DFT code, r²SCAN+rVV10 single point with density of states, 2 runs (10 atoms, 168 k-points, 1,092-point k-mesh for the density of states): 37 to 39 s each on 16 vCPUs (AMD EPYC).", "Of these, the runs added for the analysis of the shells (methods run: r²SCAN+rVV10) used 10 vCPU-minutes.", "Of these, the runs added for the analysis of the Fermi level (methods run: r²SCAN+rVV10) used 9.9 vCPU-minutes.", "A calculation may also rest on runs that weren't added for it."]}}